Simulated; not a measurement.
{"formula": "TlAg(SeO3)2", "space_group": "C2/c", "property": "relaxed structure and formation energy", "method": {"name": "r²SCAN", "program": "our DFT code", "known_error": "On oxides and halides in our tests, it missed measured formation enthalpies by 0.07 eV per atom and volumes by 1% on average. Its competing phases and elements may have used any of our builds. Put on one zero, their energies agreed within 0.13 meV per atom in nine of ten, but about one magnetic run in fifty ended in another state."}, "notes": ["A learned potential took the relaxation's first steps, and DFT finished it. No distortion of lower symmetry was looked for, except any that an order of spins or orbitals brings, so the crystal may be unstable against one.", "The values with spin–orbit coupling rest on a further run, with no atom moved. All the others leave it out. In our tests on six compounds, our DFT code and VASP differed by 0.01 eV per atom on average in the coupling's effect on the formation energy.", "The hull is built from a list of measured and predicted phases of these elements, in the same method. Most of those were relaxed by a learned potential and then loosely by DFT, which in a few left the potential's cell as it was.", "In our tests the cohesive energies of 22 transition metals missed by 0.4 eV per atom on average, and a compound carries its elements' errors in proportion.", "Without spin–orbit coupling, which lowers free atoms of Tl, Pb, Bi and Po, the cohesive energy is too high.", "A label such as O1 counts that element's sites, in the structure's order.", "The formation energy is relative to hcp Tl, fcc Ag, trigonal Se and O₂ molecules.", "Our list of phases has no other structure of this formula, so none was compared.", "r²SCAN puts Cu's and Ag's filled d levels too high, so such a compound's gap is typically 0.8 to 1.5 eV too narrow, and can close."], "structure": {"cell": {"a": 10.285, "b": 9.348, "c": 7.016, "beta": 115.13}, "sites": [["Tl", "4e", 0, 0.1933, 0.25], ["Ag", "4e", 0, 0.5878, 0.25], ["Se", "8f", 0.2115, 0.1158, 0.7903], ["O", "8f", 0.0883, 0.2247, 0.6043], ["O", "8f", 0.1443, 0.3843, 0.272], ["O", "8f", 0.1528, 0.0497, 0.195]], "relaxed_in": "r²SCAN", "before_relaxation": {"source": "a calculated one from the Alexandria database", "space_group": "C2/c", "cell": {"a": 10.409, "b": 9.488, "c": 7.174, "beta": 113.1}, "sites": [["Tl", "4e", 0, 0.1957, 0.25], ["Ag", "4e", 0, 0.5907, 0.25], ["Se", "8f", 0.2062, 0.1147, 0.7837], ["O", "8f", 0.0897, 0.2245, 0.5993], ["O", "8f", 0.1418, 0.3874, 0.2641], ["O", "8f", 0.1529, 0.0518, 0.1902]]}}, "values": {"formation_energy_eV_per_atom": -0.721, "energy_above_hull_meV_per_atom": 16, "cohesive_energy_eV_per_atom": 3.43, "band_gap_eV": 1.62, "gap_is_direct": false, "least_direct_gap_eV": 1.94, "density_g_per_cm3": 6.16, "volume_Å3_per_atom": 15.27, "magnetic_order": "none", "formation_energy_with_spin_orbit_eV_per_atom": -0.707, "band_gap_with_spin_orbit_eV": 1.61, "least_direct_gap_with_spin_orbit_eV": 1.92, "dimensions_of_bonding": 3, "is_polar": false, "nearest_neighbours_Å": {"Se–O": 1.69, "Tl–O": 2.22, "Ag–O": 2.38}, "neighbours": {"Tl": "6 O (2 at 2.22, 2 at 2.27 and 2 at 2.29 Å) [TlO₆ octahedron, angles 77 to 107°]", "Ag": "4 O (2 at 2.38 and 2 at 2.39 Å) and 2 Se at 3.34 Å [2 more O at 3.33 Å]", "Se": "3 O (1 at 1.69 and 2 at 1.72 Å) and 1 Ag at 3.34 Å", "O1": "1 Se at 1.72 Å, 1 Tl at 2.27 Å and 1 Ag at 2.39 Å", "O2": "1 Se at 1.72 Å, 1 Tl at 2.29 Å and 1 Ag at 2.38 Å", "O3": "1 Se at 1.69 Å and 1 Tl at 2.22 Å (Se–O–Tl 130°)"}, "shortest_distances_of_other_pairs_Å": {"Tl–Ag": 3.69, "Ag–Ag": 3.87}, "lowest_mixture_of_other_formulas": [{"formula": "Tl2(SeO3)3", "space_group": "P2_1/c", "share_of_atoms": 0.7, "formation_energy_eV_per_atom": -0.812, "structure_is_from": "the Materials Project"}, {"formula": "Ag2SeO3", "space_group": "P2_1/c", "share_of_atoms": 0.3, "formation_energy_eV_per_atom": -0.561, "structure_is_from": "the Materials Project"}], "energy_above_that_mixture_meV_per_atom": 16}, "notes_on_the_results": {"notes": ["Through its 6 O, Tl shares an edge with 1 Ag, and corners with 2 Ag and 6 Se. Through its 4 O, Ag shares an edge with 1 Tl, and corners with 2 Tl and 4 Se. Through its 3 O, Se shares corners with 3 Tl and 2 Ag.", "No moments survive from a start with parallel spins.", "The band gap is indirect, from the zone-boundary point k = (1, 0, −0.5) to Γ. The least direct gap lies at Γ. Here k is in the reciprocal axes of the conventional cell."]}, "run_times": {"relaxation_and_ground_state": ["The learned potential PET-MAD, first guess at the structure, which DFT may not use (20 atoms): 12 s on 4 vCPUs (AMD EPYC).", "Our DFT code, r²SCAN single point, 2 runs (20 atoms): 10 s (24 k-points) and 28 s (36 k-points, spin-polarised) on 4 vCPUs (Intel Xeon).", "Our DFT code, r²SCAN single point (20 atoms, 120 k-points): 15 s on 16 vCPUs (Intel Xeon).", "Our DFT code, r²SCAN relaxation (20 atoms, 36 k-points, 7 steps): 18 s on 16 vCPUs (Intel Xeon).", "Our DFT code, r²SCAN single point with band energies, 2 runs (20 atoms, 36 k-points): 4 s (bands at 32 k-points) and 14 s (bands at 89 k-points) on 16 vCPUs.", "Our DFT code, r²SCAN single point with band energies (20 atoms, 36 k-points, bands at 15 k-points): 23 s on 4 vCPUs (Intel Xeon).", "Our DFT code, r²SCAN+SOC single point with band energies (20 atoms, 24 k-points, bands at 11 k-points): 28 s on 16 vCPUs (Intel Xeon).", "Together these used 26 vCPU-minutes."]}}